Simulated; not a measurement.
{"material": "amorphous Si₃₉Ge₃₁Te₃₀", "family": "selector and phase-change alloys", "design": {"base": "Ge", "second": "Si", "second_percent": 39, "third": "Te", "third_percent": 30, "fourth": null, "fourth_percent": 0}, "nominal_atomic_percent": {"Ge": 31.0, "Si": 39.0, "Te": 30.0}, "method": "One cell of this glass, which learned potentials quenched from the melt and DFT then relaxed. One cell's values scatter about the glass's. The melts were cooled under a load, which was chosen to bring six trial glasses near their measured densities. So fast a quench leaves more disorder than a real glass has, and the composition may really crystallise or unmix. VASP then calculated the cells in r²SCAN+rVV10 at one k-point, without spin. A cell counts as relaxed if no force is over 0.15 eV/Å. A learned potential proposes how the ions follow a strain or a field, and directions in which it slides are pinned. That can leave one cell's modulus a fifth too high. The moduli are Voigt's averages, an upper bound. Neighbours are counted within 0.4 Å of the sum of their covalent radii but not across four-membered rings, and their means are over the atoms. The mean bond length averages each kind of bond's median. The formation energy is from the elements' crystals and molecules, whose runs had their own cutoff and k-meshes, with no correction. The electrons' responses are plain r²SCAN's. The spectrum is of independent electrons on a finer mesh, with the empty bands raised by HSE06's shift. Tauc's line is fitted where α is 100,000 to 400,000 per cm. The index is at 1550 nm, from that spectrum alone. The index leaves out the defects' absorption, below the Tauc gap or under 0.25 eV in r²SCAN. A nearly gapless cell's index can be a fifth from the others'.", "check_against_measurements": {"summary": "Against measurements on chalcogenide films and glasses, this method's mean error, and its root-mean-square error in a change, were: density 3% low and 4% (32 cases, and 1 with no value); Young's modulus 14% low and 20% (32 cases); index 7% high and 11% (18 cases); dielectric constant κ 4% high and 24% (8 cases, and 2 with no value); Tauc gap 22% low and 29% (27 cases). Over amorphous materials of all sorts, they were 1% high and 2% for 50 bond lengths, and 1% high and 13% for 53 coordination numbers. Between like materials the Tauc gap did no better than predicting no change. There were too few cases to judge dielectric constant κ. No formation energy or thermal conductivity was compared.", "properties": {"density": {"bar": "met", "least_change_taken_as_resolved": "10%"}, "Young's modulus": {"bar": "missed, with an error in a change of 20%, against a bar of 13% and 44% for predicting no change", "least_change_taken_as_resolved": "22%"}, "refractive index": {"bar": "missed, with an error in a change of 11%, against a bar of 3.5% and 22% for predicting no change", "least_change_taken_as_resolved": "13%"}, "mean bond length": {"bar": "missed, with an error in a change of 2.7% among films, against a bar of 2% and 22% for predicting no change", "least_change_taken_as_resolved": "4%"}, "mean coordination number": {"bar": "missed, with an error in a change of 13% (15% among films), against a bar of 10% and 69% for predicting no change", "least_change_taken_as_resolved": "17%"}}, "failed": {"Tauc gap, between like materials": "an error in a change of 29%, against a bar of 9% and 24% for predicting no change"}}, "atoms_in_the_cell": {"Ge": 31, "Si": 39, "Te": 30}, "density_g_per_cm3": 4.617, "youngs_modulus_gpa": 66.103, "mean_coordination": 3.4, "mean_bond_length_angstrom": 2.498, "formation_energy_ev_per_atom": 0.132, "static_dielectric_constant": 23.366, "refractive_index": 4.735, "tauc_gap_ev": 0.36, "bulk_modulus_gpa": 42.406, "shear_modulus_gpa": 26.65, "electronic_dielectric_constant": 17.935, "hse06_gap_between_levels_at_gamma_ev": 0.598, "failures": [], "structure_from_the_learned_potential": {"cubic_cell_side_angstrom": 13.715, "positions_angstrom": {"Ge": [[10.57, 5.657, 13.664], [12.149, 11.698, 9.567], [8.546, 12.931, 2.357], [10.913, 10.441, 7.777], [6.593, 0.545, 2.988], [12.335, 9.868, 13.433], [3.914, 10.299, 2.257], [10.712, 5.105, 3.584], [8.677, 0.482, 6.712], [8.699, 10.315, 8.942], [7.559, 9.744, 4.371], [3.011, 11.839, 12.377], [7.992, 3.267, 10.658], [9.426, 11.541, 4.201], [12.313, 2.241, 2.872], [10.852, 2.058, 0.915], [9.358, 4.296, 5.628], [3.328, 3.056, 2.442], [3.234, 8.894, 12.025], [10.672, 5.67, 11.126], [0.625, 8.356, 3.299], [1.14, 5.6, 5.995], [11.767, 11.124, 3.411], [9.157, 12.904, 12.096], [4.027, 8.367, 5.4], [2.943, 4.304, 10.228], [10.391, 12.495, 6.319], [10.207, 13.416, 0.633], [9.497, 4.1, 1.598], [2.314, 2.712, 8.366], [7.185, 3.501, 4.792]], "Si": [[6.856, 1.165, 5.267], [0.96, 5.96, 3.649], [10.538, 7.499, 3.41], [13.398, 12.591, 4.475], [5.938, 9.739, 6.184], [12.055, 11.876, 1.108], [12.52, 13.671, 6.323], [6.766, 6.357, 2.909], [5.408, 11.844, 7.108], [3.048, 5.437, 2.714], [0.906, 9.07, 7.802], [0.153, 3.706, 12.978], [3.184, 13.595, 4.757], [8.37, 7.515, 4.258], [0.29, 0.643, 3.112], [0.612, 6.976, 13.609], [1.663, 8.556, 10.113], [2.091, 1.837, 4.117], [5.731, 2.216, 13.262], [12.911, 4.599, 2.86], [12.857, 5.289, 0.612], [1.519, 11.308, 7.385], [4.965, 0.246, 6.227], [4.718, 6.445, 4.031], [2.519, 10.083, 0.296], [12.475, 8.754, 6.727], [1.776, 11.708, 5.116], [2.234, 3.243, 0.261], [5.652, 2.458, 1.861], [12.242, 8.93, 4.324], [0.325, 7.017, 11.267], [7.213, 4.094, 2.441], [13.685, 12.893, 8.168], [2.517, 9.7, 4.1], [0.58, 4.723, 10.873], [0.554, 9.018, 0.978], [1.516, 3.125, 6.093], [6.243, 9.717, 2.305], [2.425, 7.434, 6.944]], "Te": [[12.2, 1.931, 12.422], [6.741, 0.359, 11.805], [12.368, 6.182, 6.851], [10.279, 8.162, 0.929], [5.222, 10.429, 11.706], [11.758, 7.972, 10.738], [10.498, 0.023, 10.004], [3.396, 1.702, 12.362], [12.148, 3.974, 9.732], [6.526, 4.457, 12.62], [4.259, 12.967, 2.485], [8.646, 6.634, 6.607], [8.884, 10.316, 11.559], [0.387, 10.857, 11.313], [3.583, 11.498, 8.81], [4.848, 4.528, 5.672], [3.521, 6.759, 9.112], [7.343, 12.63, 8.599], [6.132, 3.668, 8.763], [10.04, 1.47, 4.024], [6.346, 7.663, 0.824], [6.644, 8.758, 8.424], [4.589, 1.331, 8.573], [0.582, 13.119, 0.905], [12.769, 2.535, 6.313], [8.425, 5.955, 9.993], [0.843, 0.978, 9.687], [9.624, 2.676, 7.77], [7.275, 11.311, 0.735], [2.984, 5.805, 0.097]]}}, "structure_relaxed_by_dft": {"cubic_cell_side_angstrom": 13.716, "positions_angstrom": {"Ge": [[10.532, 5.693, 13.619], [11.973, 11.623, 9.76], [8.511, 12.948, 2.321], [10.925, 10.546, 7.73], [6.588, 0.555, 3.047], [12.373, 9.859, 13.352], [3.976, 10.235, 2.333], [10.718, 5.122, 3.536], [8.606, 0.484, 6.784], [8.696, 10.282, 8.858], [7.61, 9.791, 4.348], [3.063, 11.753, 12.546], [7.997, 3.239, 10.754], [9.425, 11.612, 4.171], [12.307, 2.242, 2.764], [10.87, 2.075, 0.799], [9.402, 4.289, 5.638], [3.318, 3.069, 2.44], [3.334, 8.846, 12.035], [10.578, 5.733, 11.078], [0.636, 8.352, 3.301], [1.14, 5.582, 5.97], [11.771, 11.15, 3.432], [9.216, 12.897, 12.084], [4.016, 8.363, 5.404], [2.848, 4.293, 10.19], [10.347, 12.57, 6.289], [10.245, 13.41, 0.657], [9.469, 4.096, 1.56], [2.239, 2.65, 8.352], [7.155, 3.553, 4.882]], "Si": [[6.818, 1.205, 5.32], [0.99, 5.956, 3.619], [10.585, 7.526, 3.354], [13.372, 12.621, 4.529], [5.941, 9.741, 6.119], [12.102, 11.833, 1.142], [12.516, 13.681, 6.408], [6.823, 6.384, 2.915], [5.386, 11.804, 7.081], [3.085, 5.47, 2.68], [0.896, 9.021, 7.809], [0.169, 3.662, 12.916], [3.195, 13.561, 4.76], [8.44, 7.557, 4.246], [0.277, 0.652, 3.139], [0.6, 6.946, 13.601], [1.639, 8.627, 10.178], [2.098, 1.815, 4.13], [5.69, 2.165, 13.308], [12.932, 4.595, 2.81], [12.84, 5.244, 0.549], [1.452, 11.267, 7.421], [4.935, 0.229, 6.264], [4.754, 6.49, 4.007], [2.62, 9.951, 0.381], [12.431, 8.783, 6.71], [1.744, 11.709, 5.16], [2.267, 3.246, 0.204], [5.647, 2.469, 1.897], [12.257, 8.963, 4.315], [0.297, 7.038, 11.264], [7.211, 4.099, 2.504], [13.551, 12.769, 8.288], [2.499, 9.712, 4.137], [0.498, 4.737, 10.803], [0.566, 8.999, 0.968], [1.485, 3.102, 6.076], [6.323, 9.732, 2.271], [2.443, 7.385, 6.978]], "Te": [[12.371, 1.733, 12.43], [6.845, 0.457, 11.784], [12.265, 6.208, 6.595], [10.292, 8.237, 0.893], [5.272, 10.474, 11.646], [11.767, 8.014, 10.648], [10.393, 0.108, 9.957], [3.377, 1.601, 12.389], [12.035, 4.049, 9.689], [6.452, 4.433, 12.643], [4.218, 12.959, 2.452], [8.676, 6.667, 6.604], [8.884, 10.291, 11.505], [0.683, 10.904, 11.256], [3.566, 11.412, 8.81], [4.926, 4.724, 5.811], [3.585, 6.706, 9.114], [7.321, 12.576, 8.615], [6.138, 3.59, 8.829], [10.048, 1.55, 3.987], [6.405, 7.667, 0.798], [6.62, 8.744, 8.367], [4.543, 1.282, 8.628], [0.681, 12.961, 1.041], [12.72, 2.549, 6.297], [8.23, 6.046, 10.09], [0.868, 0.862, 9.72], [9.652, 2.658, 7.822], [7.133, 11.447, 0.671], [3.018, 5.827, 0.014]]}}, "run_times": ["melt and quench on a learned NEP in LAMMPS, and an anneal on PET-MAD-S 1.6, 6 runs (100 atoms): 1,084 to 1,669 s each on 4 vCPUs (AMD EPYC).", "r²SCAN+rVV10 relaxation in VASP, 6 runs (100 atoms): 449 to 888 s each on 16 vCPUs (AMD EPYC, Intel Xeon).", "r²SCAN response to a field in VASP, 4 runs (100 atoms): 2,193 to 2,704 s each on 16 vCPUs (AMD EPYC).", "r²SCAN+rVV10 force constants in VASP, 4 runs (100 atoms): 330 to 732 s each on 16 vCPUs (AMD EPYC, Intel Xeon).", "r²SCAN+rVV10 elastic constants in VASP, 6 runs (100 atoms): 558 to 987 s each on 16 vCPUs (AMD EPYC, Intel Xeon).", "HSE06 levels in VASP, 4 runs (100 atoms): 73 to 186 s each on 16 vCPUs (AMD EPYC, Intel Xeon).", "r²SCAN optical spectrum in VASP, 4 runs (100 atoms): 384 to 585 s each on 16 vCPUs (AMD EPYC)."]}